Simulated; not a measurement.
{"material": "amorphous Al₆₁Ti₃₉ oxide", "family": "optical oxide films and glasses", "design": {"base": "Al", "second": "Ti", "second_percent": 39, "third": null, "third_percent": 0, "fourth": null, "fourth_percent": 0}, "nominal_atomic_percent": {"Al": 22.63, "O": 62.89, "Ti": 14.47}, "method": "One cell of this glass, which learned potentials quenched from the melt and DFT then relaxed. One cell's values scatter about the glass's. Springs kept the hot anions from pairing. So fast a quench leaves more disorder than a real glass has, and the composition may really crystallise or unmix. VASP then calculated the cells in r²SCAN+rVV10 at one k-point, without spin. A learned potential proposes how the ions follow a strain or a field, and directions in which it slides are pinned. That can leave one cell's modulus a fifth too high. The moduli are Voigt's averages, an upper bound. Neighbours are counted within 1.32 times the cation's usual distance to its three nearest anions, and their means are over the cations. The mean bond length averages each kind of bond's median. The formation energy is from the elements' crystals and molecules, with no correction. The electrons' responses are plain r²SCAN's. The spectrum is of independent electrons on a finer mesh, with the empty bands raised by HSE06's shift. Tauc's line is fitted where α is 30,000 to 200,000 per cm, and no gap is given where it ends well below the cells' lowest transitions. The index is at 633 nm, from ε∞ in a finite field, with that spectrum's dispersion.", "check_against_measurements": {"summary": "Against measurements on dense films and bulk glasses of oxides and oxynitrides, this method's mean error, and its root-mean-square error in a change, were: density 1% low and 5% (45 cases); Young's modulus 18% low and 21% (29 cases); index 1% high and 3% (34 cases); dielectric constant κ 3% low and 37% (76 cases); Tauc gap 13% low and 23% (31 cases, and 1 with no value). Over amorphous materials of all sorts, they were 1% high and 2% for 50 bond lengths, and 1% high and 13% for 53 coordination numbers. No formation energy or thermal conductivity was compared.", "properties": {"density": {"bar": "met", "least_change_taken_as_resolved": "12%"}, "Young's modulus": {"bar": "missed, with an error in a change of 21% (23% among films), against a bar of 11% and 64% for predicting no change", "least_change_taken_as_resolved": "26%"}, "refractive index": {"bar": "missed, with an error in a change of 4.1% among films, against a bar of 3.5% and 19% for predicting no change", "least_change_taken_as_resolved": "7%"}, "dielectric constant κ": {"bar": "missed, with an error in a change of 37% (45% among films), against a bar of 15% and 90% for predicting no change", "least_change_taken_as_resolved": "57%"}, "Tauc gap": {"bar": "missed, with an error in a change of 23%, against a bar of 9% and 39% for predicting no change", "least_change_taken_as_resolved": "26%"}, "mean bond length": {"bar": "missed, with an error in a change of 2.7% among films, against a bar of 2% and 22% for predicting no change", "least_change_taken_as_resolved": "4%"}, "mean coordination number": {"bar": "missed, with an error in a change of 13% (15% among films), against a bar of 10% and 69% for predicting no change", "least_change_taken_as_resolved": "17%"}}}, "atoms_in_the_cell": {"Al": 22, "O": 61, "Ti": 14}, "density_g_per_cm3": 3.58, "youngs_modulus_gpa": 149.225, "mean_coordination": 5.0, "mean_bond_length_angstrom": 1.873, "formation_energy_ev_per_atom": -3.263, "static_dielectric_constant": 14.47, "refractive_index": 2.0, "tauc_gap_ev": 4.178, "bulk_modulus_gpa": 132.284, "shear_modulus_gpa": 56.87, "electronic_dielectric_constant": 3.847, "hse06_gap_between_levels_at_gamma_ev": 4.127, "failures": [], "structure_from_the_learned_potential": {"cubic_cell_side_angstrom": 10.12, "positions_angstrom": {"Al": [[1.614, 8.377, 4.621], [3.671, 1.902, 4.099], [2.372, 7.784, 0.262], [4.869, 9.681, 5.648], [5.074, 2.035, 8.911], [4.113, 3.334, 1.382], [1.399, 3.675, 2.584], [6.192, 4.18, 3.274], [7.781, 0.514, 9.23], [9.172, 6.436, 3.571], [9.251, 5.063, 0.806], [2.142, 5.028, 10.044], [3.457, 0.15, 10.056], [5.929, 1.167, 1.827], [9.109, 7.853, 0.715], [9.702, 9.116, 7.829], [7.685, 3.59, 8.643], [1.803, 5.795, 5.144], [3.466, 6.064, 2.699], [6.3, 6.472, 1.463], [0.836, 1.459, 9.154], [7.79, 9.222, 3.181]], "O": [[7.453, 0.917, 0.886], [6.936, 2.645, 2.52], [1.401, 2.403, 7.782], [3.256, 4.771, 5.769], [3.931, 0.104, 4.246], [4.66, 3.165, 7.402], [1.185, 9.964, 5.556], [7.876, 7.63, 4.058], [3.332, 9.144, 1.455], [4.997, 7.133, 2.418], [3.063, 4.537, 8.639], [6.366, 9.38, 8.833], [3.54, 1.143, 8.497], [9.847, 3.801, 2.023], [3.008, 1.982, 5.852], [8.827, 6.452, 9.515], [2.262, 7.336, 6.027], [0.779, 8.4, 0.579], [4.63, 4.64, 2.464], [7.222, 5.351, 2.415], [1.875, 2.262, 3.598], [9.533, 6.466, 1.85], [2.987, 7.608, 3.631], [7.519, 2.99, 6.008], [1.812, 6.733, 8.825], [8.05, 3.861, 0.219], [9.901, 7.483, 7.29], [8.557, 0.201, 4.398], [0.475, 4.797, 9.771], [4.333, 1.937, 2.416], [1.289, 9.592, 3.249], [4.991, 3.542, 9.991], [9.333, 1.609, 9.735], [2.804, 6.269, 1.031], [5.736, 6.264, 9.884], [8.59, 0.303, 7.341], [8.726, 8.969, 9.33], [6.116, 9.749, 2.787], [9.078, 9.124, 2.002], [2.416, 3.668, 1.115], [7.275, 7.791, 0.881], [4.983, 0.977, 0.288], [7.167, 7.349, 7.115], [1.802, 0.882, 0.424], [9.857, 1.344, 2.423], [5.393, 8.136, 5.035], [6.197, 0.605, 5.963], [6.16, 5.243, 4.957], [3.591, 9.379, 6.791], [6.865, 2.001, 8.584], [1.027, 10.036, 8.19], [6.503, 4.668, 7.824], [0.891, 4.854, 6.42], [9.811, 2.218, 5.403], [4.506, 6.549, 7.61], [8.908, 5.037, 4.656], [0.506, 7.006, 4.398], [2.079, 5.075, 3.465], [8.994, 4.362, 7.721], [5.16, 2.961, 4.551], [3.345, 8.672, 9.228]], "Ti": [[0.007, 5.975, 8.208], [0.654, 9.955, 1.644], [6.697, 7.005, 5.442], [5.817, 3.731, 6.041], [2.747, 3.62, 7.0], [8.523, 2.388, 1.398], [7.888, 1.09, 5.872], [6.988, 7.794, 9.023], [4.315, 8.796, 2.933], [3.128, 7.638, 7.618], [9.38, 3.953, 5.942], [0.463, 1.059, 4.212], [4.976, 5.076, 8.713], [2.355, 0.701, 7.009]]}}, "structure_relaxed_by_dft": {"cubic_cell_side_angstrom": 10.128, "positions_angstrom": {"Al": [[1.616, 8.387, 4.61], [3.681, 1.901, 4.105], [2.377, 7.8, 0.258], [4.875, 9.67, 5.642], [5.077, 2.041, 8.926], [4.115, 3.335, 1.385], [1.402, 3.681, 2.589], [6.184, 4.178, 3.292], [7.788, 0.522, 9.235], [9.175, 6.43, 3.583], [9.253, 5.077, 0.803], [2.148, 5.037, 10.05], [3.465, 0.158, 10.061], [5.942, 1.169, 1.831], [9.115, 7.861, 0.722], [9.705, 9.121, 7.851], [7.68, 3.604, 8.662], [1.786, 5.806, 5.15], [3.459, 6.074, 2.698], [6.304, 6.472, 1.47], [0.839, 1.472, 9.154], [7.801, 9.228, 3.198]], "O": [[7.459, 0.937, 0.879], [6.955, 2.641, 2.543], [1.394, 2.409, 7.776], [3.23, 4.776, 5.782], [3.939, 0.101, 4.243], [4.664, 3.166, 7.415], [1.217, 9.972, 5.546], [7.883, 7.631, 4.07], [3.334, 9.147, 1.442], [4.994, 7.139, 2.412], [3.071, 4.543, 8.649], [6.389, 9.39, 8.845], [3.543, 1.154, 8.503], [9.862, 3.812, 2.012], [3.021, 1.976, 5.862], [8.823, 6.458, 9.524], [2.269, 7.349, 6.022], [0.774, 8.401, 0.58], [4.613, 4.639, 2.481], [7.208, 5.351, 2.433], [1.895, 2.271, 3.6], [9.527, 6.475, 1.858], [2.993, 7.62, 3.63], [7.542, 2.981, 6.004], [1.814, 6.744, 8.822], [8.052, 3.867, 0.227], [9.901, 7.491, 7.3], [8.577, 0.206, 4.403], [0.473, 4.826, 9.774], [4.351, 1.941, 2.42], [1.27, 9.592, 3.236], [5.001, 3.545, 10.005], [9.343, 1.612, 9.741], [2.81, 6.281, 1.023], [5.735, 6.256, 9.904], [8.599, 0.3, 7.347], [8.737, 8.986, 9.351], [6.13, 9.75, 2.787], [9.076, 9.144, 2.0], [2.417, 3.679, 1.115], [7.28, 7.793, 0.882], [4.994, 0.977, 0.289], [7.165, 7.345, 7.126], [1.802, 0.878, 0.413], [9.877, 1.358, 2.424], [5.391, 8.126, 5.03], [6.204, 0.59, 5.951], [6.182, 5.232, 4.979], [3.603, 9.391, 6.793], [6.869, 2.01, 8.584], [1.023, 10.054, 8.192], [6.504, 4.669, 7.828], [0.872, 4.877, 6.44], [9.854, 2.225, 5.4], [4.501, 6.555, 7.618], [8.94, 5.011, 4.645], [0.5, 7.018, 4.401], [2.065, 5.089, 3.468], [8.994, 4.358, 7.738], [5.155, 2.975, 4.561], [3.341, 8.692, 9.22]], "Ti": [[0.006, 5.965, 8.205], [0.638, 9.972, 1.624], [6.702, 7.006, 5.452], [5.835, 3.72, 6.06], [2.755, 3.608, 7.009], [8.536, 2.393, 1.408], [7.894, 1.085, 5.875], [6.998, 7.795, 9.045], [4.324, 8.802, 2.925], [3.116, 7.644, 7.622], [9.392, 3.94, 5.957], [0.479, 1.055, 4.208], [4.973, 5.084, 8.719], [2.365, 0.685, 7.009]]}}, "run_times": ["melt and quench on the learned potential PET-MAD-S 1.6, 3 runs (97 atoms): 4,388 to 8,118 s each on 4 vCPUs (AMD EPYC).", "r²SCAN+rVV10 relaxation in VASP, 6 runs (97 atoms): 551 to 2,260 s each on 16 vCPUs (AMD EPYC, Intel Xeon).", "r²SCAN response to a field in VASP, 4 runs (97 atoms): 695 to 1,225 s each on 16 vCPUs (AMD EPYC, Intel Xeon).", "r²SCAN+rVV10 force constants in VASP, 4 runs (97 atoms): 484 to 1,471 s each on 16 vCPUs (AMD EPYC, Intel Xeon).", "r²SCAN+rVV10 elastic constants in VASP, 6 runs (97 atoms): 573 to 1,607 s each on 16 vCPUs (AMD EPYC, Intel Xeon).", "HSE06 levels in VASP, 4 runs (97 atoms): 101 to 174 s each on 16 vCPUs (AMD EPYC, Intel Xeon).", "r²SCAN optical spectrum in VASP, 4 runs (97 atoms): 309 to 544 s each on 16 vCPUs (AMD EPYC, Intel Xeon).", "melt and quench on the learned potential PET-MAD-S 1.6 (with VASP's single points, to correct its pressure), 3 runs (97 atoms): 3,402 to 4,577 s each on 4 vCPUs (AMD EPYC, Intel Xeon)."]}